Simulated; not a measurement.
{"formula": "CsKVCl6", "space_group": "Cm", "property": "relaxed structure and formation energy", "method": {"name": "r²SCAN+U+rVV10 (U = 1 eV on V)", "program": "dft", "known_error": "On oxides and halides with a U in our tests, it missed measured formation enthalpies by 0.03 eV per atom and volumes by 2% on average. Its competing phases and elements may have used any of our builds. Put on one zero, their energies agreed within 0.13 meV per atom in nine of ten, but about one magnetic run in fifty ended in another state."}, "notes": ["A learned potential took the relaxation's first steps, and DFT finished it. No distortion of lower symmetry was looked for, except any that an order of spins or orbitals brings, so the crystal may be unstable against one.", "The hull is built from a list of measured and predicted phases of these elements, in the same method. Most of those were relaxed by a learned potential and then loosely by DFT, which in a few left the potential's cell as it was.", "The energies of the metals with a U, and of O₂, F₂ and Cl₂, each have a shift that is fitted to measured formation enthalpies.", "A label such as Cl1 counts that element's sites, in the structure's order.", "The formation energy is relative to bcc Cs, bcc K, V's fitted energy and Cl₂'s fitted energy.", "Our list of phases has no other structure of this formula, so none was compared.", "In our tests on five chlorides and bromides, the gap in r²SCAN with a U was up to 1.5 eV too narrow.", "r²SCAN+U+rVV10 can choose the wrong magnetic order, or give one to a crystal that really has none.", "A U can give moments to a compound with one d electron that really has none, as it does the metal SrVO₃, and VO₂, whose ions really pair.", "With a U, an order of the d orbitals can distort a crystal far more than it really does."], "caution": "Some of these results are doubtful; see the notes after them.", "values": {"formation_energy_eV_per_atom": -1.765, "energy_above_hull_meV_per_atom": 28, "band_gap_eV": 0.87, "gap_is_direct": true, "least_direct_gap_eV": 0.87, "density_g_per_cm3": 3.01, "volume_Å3_per_atom": 26.7, "magnetic_order": "ferromagnetic", "kind_of_order_is_decided_in_this_method": false, "net_moment_μB_per_formula_unit": 1.0, "dimensions_of_bonding": 3, "is_polar": true, "nearest_neighbours_Å": {"V–Cl": 2.31, "K–Cl": 3.31, "Cs–Cl": 3.44}, "neighbours": {"Cs": "12 Cl at 3.44 to 3.59 Å [CsCl₁₂ anticuboctahedron]", "K": "12 Cl at 3.31 to 3.83 Å [KCl₁₂ anticuboctahedron]", "V": "6 Cl (4 at 2.31, 1 at 2.33 and 1 at 2.34 Å) [VCl₆ octahedron]", "Cl1 and Cl4": "1 V at 2.31 to 2.34 Å, 2 K (1 at 3.31 to 3.35 and 1 at 3.80 to 3.83 Å) and 2 Cs at 3.44 to 3.48 Å", "Cl2 and Cl3": "1 V at 2.31 to 2.33 Å, 2 K at 3.44 to 3.49 Å and 2 Cs at 3.56 to 3.59 Å"}, "lowest_mixture_of_other_formulas": [{"formula": "Cs2VCl6", "space_group": "I4/mmm", "share_of_atoms": 0.5, "formation_energy_eV_per_atom": -1.831, "structure_is_from": "the Materials Project"}, {"formula": "K2VCl6", "space_group": "I4/mmm", "share_of_atoms": 0.5, "formation_energy_eV_per_atom": -1.753, "structure_is_from": "the Materials Project"}], "energy_above_that_mixture_meV_per_atom": 28}, "structure": {"cell": {"a": 12.059, "b": 6.865, "c": 5.806, "beta": 90.19}, "sites": [["Cs", "2a", 0, 0, 0], ["K", "2a", 0.338, 0, 0.4927], ["V", "2a", 0.6685, 0, 0.2723], ["Cl", "2a", 0.5074, 0, 0.045], ["Cl", "2a", 0.8276, 0, 0.5012], ["Cl", "4b", 0.0904, 0.2625, 0.502], ["Cl", "4b", 0.2468, 0.2613, 0.0439]], "relaxed_in": "r²SCAN+U+rVV10 (U = 1 eV on V)", "before_relaxation": {"source": "a calculated one from the Alexandria database", "space_group": "P312", "cell": {"a": 7.458, "c": 6.956}, "sites": [["Cs", "1a", 0, 0, 0], ["K", "1d", "1/3", "2/3", 0.5], ["V", "1f", "2/3", "1/3", 0.5], ["Cl", "6l", 0.4132, 0.0779, 0.6953]]}}, "notes_on_the_results": {"notes": ["Another state ties with parallel spins, which are shown by convention.", "The lowest orders that were compared lie within 1 meV per magnetic atom of each other, so in this method the crystal would order only below about 10 K, if at all, unless other pairs of spins couple more strongly.", "The crystal's relaxation moved far from the starting structure.", "The crystal's relaxation began in space group P312 with 9 atoms in the primitive cell, and didn't keep that symmetry.", "The magnetic order is undecided, since the lowest states are too close to rank with confidence.", "The gap depends on the order: in r²SCAN+U+rVV10 and on the same k-points, another state, with opposed spins and no net moment, has a gap that is 0.13 eV wider.", "Occupations of the d shells' natural orbitals, out of 1 for each spin, with U = 1 eV on V: V, majority 0.99, 0.42, 0.39, 0.22, 0.21 and minority 0.35, 0.34, 0.16 × 2, 0.11.", "The electrons with a U may settle in several states, and this is the lowest that a search found in this cell. The orbitals with a U have less symmetry than the starting structure, and the atoms were free to follow.", "The band gap is direct, at the zone-boundary point k = (1, 0, 0). Both edges of the gap belong to the majority spin. Here k is in the reciprocal axes of the conventional cell."]}, "run_times": {"relaxation_and_ground_state": ["The learned potential PET-OMat, first guess at the structure, which DFT may not use (9 atoms): 12 s on 4 vCPUs (AMD EPYC).", "r²SCAN+U+rVV10 single point, 3 runs (9 atoms, spin-polarised): from 27 s (96 k-points, light settings) to 91 s (36 k-points) on 4 vCPUs (Intel Xeon), summing to 2.4 min.", "r²SCAN+U+rVV10 single point (18 atoms, 48 k-points, spin-polarised, light settings): 18 s on 16 vCPUs (Intel Xeon).", "r²SCAN+U+rVV10 search for the lowest filling of the orbitals, 3 runs (9 atoms, spin-polarised, light settings): from 30 s (18 k-points) to 2.4 min (12 k-points) on 4 vCPUs (Intel Xeon), summing to 5.0 min.", "r²SCAN+U+rVV10 single point, 10 runs (9 atoms): from 15 s to 56 s (both of those: 36 k-points, spin-polarised) on 4 vCPUs (Intel Xeon), summing to 5.5 min.", "r²SCAN+U+rVV10 single point, 13 runs (spin-polarised): from 15 s (9 atoms, 96 k-points, light settings) to 41 s (9 atoms, 192 k-points) on 16 vCPUs (Intel Xeon), summing to 5.8 min.", "r²SCAN+U+rVV10 relaxation, 6 runs (spin-polarised): from 13 s (9 atoms, 36 k-points, 2 steps) to 99 s (9 atoms, 36 k-points, 15 steps) on 16 vCPUs (Intel Xeon), summing to 4.9 min.", "r²SCAN+U+rVV10 single point with band energies, 2 runs (9 atoms, 192 k-points, spin-polarised): 42 s (bands at 7 k-points) and 61 s (bands at 260 k-points) on 16 vCPUs (Intel Xeon).", "Together these used 4.3 vCPU-hours."]}}